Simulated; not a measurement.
{"formula": "TbZn", "space_group": "Pm-3m", "property": "surface energy and work function", "of": {"face": "(1 0 0)", "terminations": ["Tb, with Zn at 1.78 Å beneath it as cut", "Zn, with Tb at 1.78 Å beneath it as cut"]}, "method": {"name": "r²SCAN on a slab", "program": "our DFT code", "known_error": "In our r²SCAN tests on four faces of Fe and Ni, work functions were 0.25 to 1.0 eV too low, and Fe's mean surface energy matched measurement; other magnets' are untested."}, "notes": ["The slab was started in the crystal's magnetic order, and no other was tried at the face.", "The surface stress is rough: in our test on one face of a metal, it went from 0.8 to 1.9 N/m with the mesh and the thickness.", "The cut breaks 31.5 Tb–Zn (3.08 Å) and 7.9 Tb–Tb (3.56 Å) bonds per nm², for the two new faces together.", "The slab's two sides differ, so its energy and stress are their means, and any pair of numbers is in the order of the terminations.", "The slab is bare and stoichiometric. A learned potential (PET-OMat) chose its cut and starting positions, from which r²SCAN relaxed it, with its middle held. A reconstruction may have been missed, and no other thickness was tried.", "The remaining notes are on the crystal's structure and ground state.", "Tb is calculated as trivalent, with its 4f electrons held in the core, so their moment and levels are left out. Its PAW file is pslibrary's, regenerated with an added f projector that was set by agreement with VASP."], "caution": "The crystal's structure or ground state is in some doubt; see the notes after the results.", "structure": {"cell": {"a": 3.561}, "sites": [["Tb", "1a", 0, 0, 0], ["Zn", "1b", 0.5, 0.5, 0.5]], "relaxed_in": "r²SCAN", "starting_structure": "a measured one from the Crystallography Open Database", "slab": {"atoms": 8, "thickness_A": 14.2, "surface_cell": {"a": 3.56, "b": 3.56, "gamma": 90.0}}}, "values": {"mean_surface_energy_J_per_m2": 1.36, "work_function_eV": [3.2, 4.23], "mean_tensile_surface_stress_averaged_over_directions_N_per_m": 1.1, "outer_atoms_move_out_from_slab_middle_A": [{"Tb": -0.12}, {"Zn": -0.07}]}, "ground_state": {"method": "r²SCAN", "program": "our DFT code", "energy_above_hull_meV_per_atom": 0, "magnetic_order_without_4f_moments": "ferromagnetic", "kind_of_order_is_decided_in_this_method": false}, "notes_on_the_results": {"notes": ["The remaining notes are on the crystal's structure and ground state.", "The magnetic order is undecided, since the lowest states are too close to rank with confidence. DFT often gives a metal weak moments, outside its 4f shells, that the real one lacks, so this one's may not be real. In the real crystal, ordered 4f spins can induce such weak moments, and set their order."]}, "run_times": {"this_property": ["The learned potential PET-OMat, first guess at the structure, which DFT may not use (2 atoms): 7 s on 4 vCPUs (Intel Xeon).", "The learned potential PET-OMat, screening and relaxations of candidate slabs, 3 runs (at most 96 atoms): from 37 s (7 faces) to 41 s (1 face) on 16 vCPUs (AMD EPYC), summing to 1.9 min.", "Our DFT code, r²SCAN relaxation in a fixed cell, 5 runs (spin-polarised, cell with vacuum): from 24 s (8 atoms, 121 k-points, 3 steps) to 5.6 min (28 atoms, 40 k-points, 6 steps) on 16 vCPUs (AMD EPYC), summing to 12 min.", "Our DFT code, r²SCAN single point, 3 runs (spin-polarised, cell with vacuum): from 66 s (14 atoms, 121 k-points) to 3.8 min (28 atoms, 77 k-points) on 16 vCPUs (AMD EPYC), summing to 6.2 min.", "Our DFT code, r²SCAN single point, 9 runs (spin-polarised): from 30 s (2 atoms, 4,864 k-points) to 4.8 min (4 atoms, 2,464 k-points) on 4 vCPUs (AMD EPYC), summing to 18 min.", "Together these used 6.7 vCPU-hours.", "These runs were for 4 cuts of its faces together."]}}